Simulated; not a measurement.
{"material": "Ru(0001) on NiSi(111) (MnP structure)", "family": "metal films on ceramics with which they would react", "design": {"metal": "Ru(0001)", "substrate": "NiSi(111)"}, "interface": "Ru(0001) on NiSi(111) (MnP structure)", "metal_structure": "hcp", "model": "A clean film on a clean face, at 0 K. It is strained to a common cell with at least six of its atoms to a layer, and never to a smaller one or a multiple of that, even where the two lattices match, so it usually meets the face at many different sites. The work of adhesion is the work to part them, or twice the metal's surface energy if that is less. The contact angle follows from it by the Young–Dupré equation.", "method": "r²SCAN+rVV10 with PAW at 450 eV, in the DFT code. The learned potential PET-MAD searched for the face's reconstruction and the film's placing, and DFT relaxed the lowest that it found, with the ceramic's lower half held and the film's outer layers rigid. There is no dipole correction. Each material's crystal and surface energy, and an insulator's band edges, were calculated once beforehand, and aren't among this design's timed runs.", "check_against_measurements": {"summary": "This method failed its check. On 45 pairs that would react, changes in the work of adhesion were 1.3 J/m² from those of liquid drops, mostly read at second hand, where 0.45 was allowed and predicting none gives 0.94. Under half of the large changes had the right sign. The drops' works were divided by 0.78, for temperature. A real drop lies on the products of its reaction, while this film lies on the unreacted crystal. The angle was not scored, and the height and any barrier are unchecked.", "properties": {}}, "known_limit": "The work to part is the strained film's, while the metal's surface energy is the unstrained one. The contact angle, the cap on the work of adhesion and any interface energy therefore mix the two, and may be biased where the strain changes the film's area by over 5%, as it does in this cell. The size of that bias wasn't calculated.", "work_of_adhesion_J_per_m2": 4.63, "work_to_part_J_per_m2": 4.63, "work_to_part_before_sides_relax_J_per_m2": 5.35, "work_to_part_by_PET_MAD_J_per_m2": 3.9, "given_back_as_sides_relax_J_per_m2": {"film": 0.38, "ceramic": 0.34}, "contact_angle_degrees": 65, "metal_surface_energy_J_per_m2": 3.24, "ceramic_surface_energy_mean_of_both_faces_J_per_m2": 2.08, "first_layer_above_highest_ceramic_atom_angstrom": 1.6, "first_layer_to_nearest_ceramic_atom": {"Ru–Ni": {"least_angstrom": 2.29, "mean_angstrom": 2.63, "film_atoms": 11, "film_atoms_near_the_least": 5, "near_means_within_angstrom": 0.35}, "Ru–Si": {"least_angstrom": 2.26, "mean_angstrom": 2.45, "film_atoms": 11, "film_atoms_near_the_least": 10, "near_means_within_angstrom": 0.35}}, "in_the_top_angstrom_of_a_cell_of_the_bare_face": "3 Ni and 4 Si", "area_angstrom2": 75.8, "film_principal_strains": [0.0582, 0.0346], "angle_as_laid_between_film_shortest_in_plane_bond_and_face_shortest_repeat_degrees": 23.9, "k_mesh": [4, 3, 1], "crystals": ["NiSi is indexed in Pnma, with a = 5.106 Å, b = 3.337 Å, c = 5.549 Å, as DFT relaxed it. It started from the Crystallography Open Database's entry 2300558, which PET-MAD relaxed first."], "structure_relaxed_by_PET_MAD": {"cell_angstrom": [[4.275, 6.212, 0.0], [-7.925, 6.212, 0.0], [0.0, 0.0, 27.684]], "elements": ["Ni", "Ni", "Si", "Si", "Ni", "Ni", "Si", "Si", "Si", "Si", "Ni", "Ni", "Si", "Si", "Ni", "Ni", "Ni", "Ni", "Si", "Si", "Ni", "Ni", "Si", "Si", "Si", "Si", "Ni", "Ni", "Si", "Si", "Ni", "Ni", "Ni", "Ni", "Si", "Si", "Ni", "Ni", "Si", "Si", "Si", "Si", "Ni", "Ni", "Si", "Si", "Ni", "Ni", "Ni", "Ni", "Si", "Si", "Ni", "Ni", "Si", "Si", "Si", "Si", "Ni", "Ni", "Si", "Si", "Ni", "Ni", "Ru", "Ru", "Ru", "Ru", "Ru", "Ru", "Ru", "Ru", "Ru", "Ru", "Ru", "Ru", "Ru", "Ru", "Ru", "Ru", "Ru", "Ru", "Ru", "Ru", "Ru", "Ru", "Ru", "Ru", "Ru", "Ru", "Ru", "Ru", "Ru", "Ru", "Ru", "Ru", "Ru", "Ru", "Ru", "Ru", "Ru", "Ru", "Ru", "Ru", "Ru", "Ru", "Ru", "Ru"], "positions_angstrom": [[-5.387, 9.646, 5.5], [-3.562, 3.434, 5.5], [0.375, 2.966, 5.784], [-1.45, 9.179, 5.784], [-1.313, 4.543, 6.157], [-3.138, 10.755, 6.157], [0.251, 6.2, 6.136], [-5.849, 6.2, 6.136], [2.616, 5.547, 6.048], [-3.484, 5.547, 6.048], [-0.099, 0.843, 6.418], [-1.924, 7.055, 6.418], [-3.733, 8.477, 6.472], [-1.908, 2.265, 6.472], [-5.943, 8.16, 7.347], [0.157, 8.16, 7.347], [1.037, 4.431, 7.529], [-5.063, 4.431, 7.529], [-3.025, 10.318, 8.31], [-1.2, 4.106, 8.31], [3.174, 5.622, 8.47], [-2.926, 5.622, 8.47], [0.301, 1.17, 8.656], [-1.525, 7.382, 8.656], [-5.173, 6.4, 8.691], [0.927, 6.4, 8.691], [-3.765, 8.162, 8.837], [-1.939, 1.95, 8.837], [-5.483, 9.692, 9.061], [-3.658, 3.48, 9.061], [0.202, 3.158, 9.784], [-1.623, 9.371, 9.784], [-0.781, 5.642, 10.096], [-6.879, 5.61, 10.049], [3.074, 5.282, 10.809], [-3.054, 5.328, 10.789], [-4.804, 6.837, 11.128], [1.368, 6.841, 10.971], [-3.322, 8.551, 11.116], [-1.531, 2.449, 11.102], [0.912, 1.412, 11.101], [-0.801, 7.673, 11.139], [-5.578, 9.364, 11.397], [-3.73, 3.196, 11.392], [0.636, 4.683, 11.57], [-5.522, 4.646, 11.576], [-3.474, 10.421, 12.344], [-1.648, 4.326, 12.382], [-2.428, 6.864, 12.348], [-0.823, 0.713, 12.384], [-4.774, 6.532, 13.541], [1.501, 7.069, 13.884], [-6.605, 7.837, 13.3], [-0.48, 8.054, 13.468], [-5.082, 9.251, 14.033], [-3.261, 3.493, 13.89], [-2.662, 8.662, 13.836], [-0.797, 2.415, 13.884], [0.617, 4.031, 13.702], [-5.498, 4.347, 13.797], [-0.668, 5.817, 13.899], [-7.405, 5.776, 13.938], [2.661, 5.218, 13.768], [-2.87, 5.637, 14.238], [3.288, 7.078, 15.754], [2.996, 10.102, 15.71], [0.256, 11.006, 16.076], [-2.014, 12.237, 15.902], [5.308, 11.685, 15.845], [2.842, 12.975, 15.968], [0.238, 13.94, 15.645], [5.505, 8.862, 15.858], [5.022, 14.504, 15.895], [2.503, 15.615, 15.995], [-0.036, 16.791, 15.968], [4.893, 7.352, 17.935], [4.589, 10.176, 17.93], [2.09, 11.32, 17.952], [-0.462, 12.503, 18.006], [6.894, 11.896, 17.97], [4.395, 12.977, 17.991], [1.744, 14.136, 17.995], [-0.748, 15.197, 17.919], [2.4, 8.495, 17.915], [-0.189, 9.517, 18.054], [1.568, 16.964, 17.988], [3.297, 7.151, 20.056], [3.022, 9.975, 20.056], [0.472, 11.104, 20.056], [-2.078, 12.234, 20.056], [5.297, 11.669, 20.056], [2.747, 12.798, 20.056], [0.197, 13.928, 20.056], [5.572, 8.845, 20.056], [5.022, 14.493, 20.056], [2.472, 15.622, 20.056], [-0.078, 16.752, 20.056], [4.905, 7.339, 22.184], [4.63, 10.163, 22.184], [2.08, 11.292, 22.184], [-0.47, 12.422, 22.184], [6.905, 11.857, 22.184], [4.355, 12.987, 22.184], [1.805, 14.116, 22.184], [-0.745, 15.246, 22.184], [2.355, 8.469, 22.184], [-0.195, 9.598, 22.184], [1.53, 16.94, 22.184]]}, "structure_relaxed_by_DFT": {"cell_angstrom": [[4.275, 6.212, 0.0], [-7.925, 6.212, 0.0], [0.0, 0.0, 27.684]], "elements": ["Ni", "Ni", "Si", "Si", "Ni", "Ni", "Si", "Si", "Si", "Si", "Ni", "Ni", "Si", "Si", "Ni", "Ni", "Ni", "Ni", "Si", "Si", "Ni", "Ni", "Si", "Si", "Si", "Si", "Ni", "Ni", "Si", "Si", "Ni", "Ni", "Ni", "Ni", "Si", "Si", "Ni", "Ni", "Si", "Si", "Si", "Si", "Ni", "Ni", "Si", "Si", "Ni", "Ni", "Ni", "Ni", "Si", "Si", "Ni", "Ni", "Si", "Si", "Si", "Si", "Ni", "Ni", "Si", "Si", "Ni", "Ni", "Ru", "Ru", "Ru", "Ru", "Ru", "Ru", "Ru", "Ru", "Ru", "Ru", "Ru", "Ru", "Ru", "Ru", "Ru", "Ru", "Ru", "Ru", "Ru", "Ru", "Ru", "Ru", "Ru", "Ru", "Ru", "Ru", "Ru", "Ru", "Ru", "Ru", "Ru", "Ru", "Ru", "Ru", "Ru", "Ru", "Ru", "Ru", "Ru", "Ru", "Ru", "Ru", "Ru", "Ru"], "positions_angstrom": [[-5.387, 9.646, 5.5], [-3.562, 3.434, 5.5], [0.375, 2.966, 5.784], [-1.45, 9.179, 5.784], [-1.313, 4.543, 6.157], [-3.138, 10.755, 6.157], [0.251, 6.2, 6.136], [-5.849, 6.2, 6.136], [2.616, 5.547, 6.048], [-3.484, 5.547, 6.048], [-0.099, 0.843, 6.418], [-1.924, 7.055, 6.418], [-3.733, 8.477, 6.472], [-1.908, 2.265, 6.472], [-5.943, 8.16, 7.347], [0.157, 8.16, 7.347], [1.037, 4.431, 7.529], [-5.063, 4.431, 7.529], [-3.025, 10.318, 8.31], [-1.2, 4.106, 8.31], [3.174, 5.622, 8.47], [-2.926, 5.622, 8.47], [0.301, 1.17, 8.656], [-1.525, 7.382, 8.656], [-5.173, 6.4, 8.691], [0.927, 6.4, 8.691], [-3.765, 8.162, 8.837], [-1.939, 1.95, 8.837], [-5.483, 9.692, 9.061], [-3.658, 3.48, 9.061], [0.202, 3.158, 9.784], [-1.623, 9.371, 9.784], [-0.776, 5.637, 10.083], [-6.869, 5.595, 10.037], [3.068, 5.274, 10.792], [-3.051, 5.305, 10.785], [-4.798, 6.827, 11.138], [1.36, 6.832, 10.992], [-3.312, 8.536, 11.124], [-1.509, 2.417, 11.111], [0.922, 1.394, 11.088], [-0.808, 7.668, 11.124], [-5.572, 9.354, 11.38], [-3.706, 3.166, 11.376], [0.638, 4.665, 11.538], [-5.504, 4.638, 11.575], [-3.478, 10.419, 12.325], [-1.631, 4.295, 12.371], [-2.415, 6.832, 12.338], [-0.791, 0.687, 12.358], [-4.742, 6.458, 13.52], [1.518, 7.051, 13.884], [-6.533, 7.806, 13.27], [-0.458, 8.029, 13.457], [-5.072, 9.27, 13.986], [-3.273, 3.499, 13.845], [-2.651, 8.634, 13.791], [-0.712, 2.375, 13.867], [0.653, 4.019, 13.656], [-5.517, 4.306, 13.789], [-0.662, 5.786, 13.866], [-7.405, 5.776, 13.915], [2.673, 5.224, 13.771], [-2.838, 5.601, 14.234], [3.28, 7.093, 15.752], [3.027, 10.082, 15.678], [0.229, 11.021, 16.015], [-2.037, 12.246, 15.871], [5.286, 11.706, 15.823], [2.864, 13.002, 15.896], [0.218, 13.951, 15.564], [5.492, 8.864, 15.83], [5.026, 14.52, 15.855], [2.495, 15.603, 15.956], [-0.054, 16.796, 15.941], [4.892, 7.363, 17.908], [4.581, 10.18, 17.892], [2.087, 11.32, 17.905], [-0.465, 12.509, 17.953], [6.892, 11.883, 17.935], [4.377, 13.009, 17.947], [1.747, 14.122, 17.948], [-0.745, 15.225, 17.891], [2.398, 8.512, 17.889], [-0.193, 9.558, 17.995], [1.546, 16.96, 17.951], [3.293, 7.164, 19.973], [3.018, 9.988, 19.973], [0.468, 11.117, 19.973], [-2.082, 12.247, 19.973], [5.293, 11.682, 19.973], [2.743, 12.812, 19.973], [0.193, 13.941, 19.973], [5.568, 8.858, 19.973], [5.018, 14.506, 19.973], [2.468, 15.635, 19.973], [-0.082, 16.765, 19.973], [4.901, 7.352, 22.101], [4.626, 10.176, 22.101], [2.076, 11.306, 22.101], [-0.474, 12.435, 22.101], [6.901, 11.87, 22.101], [4.351, 13.0, 22.101], [1.801, 14.13, 22.101], [-0.749, 15.259, 22.101], [2.351, 8.482, 22.101], [-0.199, 9.612, 22.101], [1.526, 16.953, 22.101]]}, "notes_on_the_results": {"warnings": ["The ceramic itself would cleave for less than the work of adhesion, at 4.16 J/m².", "By PET-MAD's energies of known phases, these two would react, by 0.20 eV an atom. This is their contact before any new phase has grown."]}, "run_times": ["search of a film's placings with PET-MAD (108 atoms): 71 s on 16 vCPUs (Intel Xeon).", "r²SCAN+rVV10 relaxation of a slab, 5 runs (44 to 108 atoms): 37 to 1,496 s each on 16 vCPUs (Intel Xeon)."]}